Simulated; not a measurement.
{"material": "amorphous SiO₂/largely crystalline HfO₂ with an oxide layer of 75% Y and 25% Sc", "family": "dipole layers between amorphous silica and largely crystalline hafnia", "design": {"dopant": "Y", "codopant": "Sc", "share": 25}, "added_cations_1e14_per_cm2": {"Sc": 1.81, "Y": 5.44}, "method": "Learned potentials made this structure. NEP89 quenched the two films, and PET-MAD relaxed them, and then, with every mass set to 25 u, melted the middle of the stack at 5000 K, held it at 3200 K for 4.5 ps, cooled it to 1400 K in 9 ps and then to 100 K, and relaxed it. r²SCAN at 500 eV (PAW, Γ point, dipole correction) then relaxed it for up to 12 steps, towards 0.12 eV/Å. Atoms tagged 0 stayed where the potentials put them, and those tagged 2 moved as one body. The undoped stacks' and crystalline oxides' values were calculated beforehand in the DFT code, with the same PAW files. A threshold shift is the vacuum step of a blank, which is the same stack with a layer of HfO₂, less this stack's.", "check_against_measurements": "This method missed its check: for six elements, differences between mean shifts were 0.32 V off, where 0.25 was allowed and predicting no change gives 0.44. That supports a large change's direction, and not its size. The other quantities are unchecked. Measured with Sc alone, in other stacks: −0.05 V for a whole film of its oxide, with fixed charge taken out (Adachi et al., ECS Transactions 11(4), 157, 2007). Measured with Y alone, in other stacks: −0.14 V for 0.1 nm of its oxide, and −0.22 V for 0.7 nm (Zheng et al., IEEE Transactions on Electron Devices, 2022).", "limits": "There is no silicon channel, gate metal or fixed charge, and the layer was put at the interface by hand. The potentials have no explicit long-range electrostatics. PET-MAD's energies favour large dipoles more than r²SCAN's do, so it probably exaggerates differences between layers. The slab's free faces can set its gap. The melt's height is fixed by an assumed volume for each oxide, which the added thickness mostly repeats.", "note": "This is one small glass. Its step scatters from glass to glass by 0.6 to 1.2 V, depending on the layer, so only the mean of many is a prediction. A state's shares are as the DFT code divides it among the atoms, and another division would give other shares.", "zero_of_the_shifts": "The blank only adds HfO₂ to HfO₂, which should shift nothing, yet its vacuum step lies 0.26 ± 0.05 V from that of the stack with no layer, for an unknown cause. So the zero of these shifts is unsure by about that much, and those from the blank were mostly more negative than the measured ones.", "threshold_shift_of_all_cells_V": {"mean": -0.371, "standard_error": 0.071, "cells": 128, "mean_from_the_stack_with_no_layer": -0.106}, "r2SCAN": {"vacuum_step_hafnia_less_silica_eV": -0.839, "slab_gap_eV": 3.735, "highest_filled_state_shares": {"Si": 0.0, "O": 0.94, "Hf": 0.03, "Y": 0.02, "Sc": 0.0}, "lowest_empty_state_shares": {"Si": 0.01, "O": 0.21, "Hf": 0.0, "Y": 0.01, "Sc": 0.77}, "threshold_shift_V": -1.563, "largest_force_left_eV_per_angstrom": 0.302, "dopants": {"Sc": {"effective_coordination_number": 4.26, "oxygen_bond_angstrom": 2.07, "share_of_its_oxygens_on_Si": 0.5, "share_of_its_oxygens_on_Hf": 0.3}, "Y": {"effective_coordination_number": 5.2, "oxygen_bond_angstrom": 2.251, "share_of_its_oxygens_on_Si": 0.32, "share_of_its_oxygens_on_Hf": 0.6}}, "Si_O_Si_bridges": 43, "oxygens_on_one_Si": 10, "O_O_bonds": 0}, "structure_from_the_learned_potentials": {"cell_angstrom": [10.5, 10.5, 29.0], "elements": "Si O O O O O Si Si Si O O Si O O O O Si O Si O O Si Si O O O Si O O Si O O Si Si O Si O Si O O Si Si Si O O O O O Si O O O O O O O O O Si O O O Si O Si O Si O O O Si O Hf Hf Hf O O O O O O O O O O O O Hf Hf Hf O O Hf Hf Hf O Hf Hf O Hf Hf O O O O O Hf O O O Hf Hf O Hf O O O Hf O Hf O O O O O O O O Hf O O O O O O Hf Hf Hf O Hf O O O O Y Y O O Sc O O Sc O Y Y O O O O Y Y O O O", "tags": "11100010111010010101100000010100011110001100100101010010101101101001010122221122211221111112112221212121112211112111221221111222221221212221112211111111111111111111", "positions_angstrom": [[9.394, 5.529, 11.651], [8.926, 5.066, 10.086], [4.6, 0.218, 10.293], [1.648, 9.165, 5.843], [3.771, 7.743, 5.465], [7.476, 1.032, 6.106], [3.586, 2.698, 12.633], [8.667, 5.42, 8.52], [0.71, 1.191, 14.812], [3.717, 1.028, 12.93], [4.508, 5.009, 10.711], [5.131, 8.196, 6.252], [0.47, 1.864, 17.839], [7.151, 5.95, 8.4], [3.136, 3.356, 7.409], [5.87, 7.002, 11.635], [9.757, 3.975, 6.497], [6.119, 9.65, 19.135], [4.71, 3.02, 7.381], [4.334, 2.556, 11.217], [1.786, 4.142, 9.715], [0.182, 9.459, 6.459], [2.316, 7.725, 6.162], [6.136, 0.165, 8.129], [9.752, 8.157, 6.122], [8.655, 4.036, 7.686], [6.038, 0.501, 6.569], [2.327, 9.955, 11.466], [9.465, 2.635, 5.692], [1.028, 3.783, 11.159], [4.958, 1.707, 6.443], [1.26, 6.576, 5.742], [10.224, 6.617, 6.307], [3.868, 10.403, 11.695], [4.401, 3.586, 13.648], [5.196, 3.57, 10.364], [9.426, 7.986, 14.34], [5.891, 5.716, 7.411], [1.317, 1.88, 8.71], [0.708, 3.971, 7.214], [6.154, 0.108, 9.739], [4.301, 6.487, 11.351], [0.189, 0.71, 8.869], [9.818, 6.382, 7.878], [7.553, 8.826, 12.785], [0.458, 9.828, 8.035], [9.933, 0.17, 5.744], [7.235, 1.172, 10.275], [9.016, 1.282, 6.46], [2.07, 3.141, 12.226], [6.062, 6.858, 6.237], [0.097, 0.38, 10.436], [9.345, 1.273, 8.08], [4.539, 5.926, 8.302], [3.652, 7.453, 10.186], [2.402, 7.455, 7.772], [9.082, 7.094, 11.7], [9.585, 5.311, 5.569], [0.786, 10.394, 11.856], [0.486, 5.214, 11.744], [4.741, 8.423, 7.823], [4.919, 9.347, 12.452], [9.125, 8.293, 12.793], [5.104, 2.772, 8.925], [6.273, 8.576, 11.814], [5.697, 9.625, 5.746], [1.774, 3.389, 8.279], [10.181, 2.906, 10.924], [5.662, 4.224, 6.811], [6.7, 3.759, 10.927], [3.788, 7.325, 8.579], [6.595, 9.15, 10.338], [4.254, 4.403, 23.095], [7.754, 9.656, 23.113], [6.004, 1.739, 21.998], [7.754, 0.624, 21.72], [5.513, 4.817, 16.631], [8.051, 9.354, 17.268], [6.006, 8.361, 23.482], [4.255, 3.15, 21.51], [7.758, 8.405, 21.528], [0.86, 9.697, 17.541], [2.815, 8.614, 14.753], [6.002, 5.55, 23.527], [6.001, 0.304, 23.534], [8.166, 3.972, 17.362], [6.078, 1.922, 19.951], [6.364, 3.032, 16.461], [2.406, 6.11, 17.98], [5.666, 5.895, 18.277], [5.955, 7.256, 19.909], [4.254, 0.623, 21.713], [9.476, 5.783, 18.138], [0.54, 3.13, 19.397], [4.254, 9.657, 23.11], [0.754, 0.624, 21.714], [0.754, 4.404, 23.1], [7.811, 2.976, 19.317], [4.256, 8.403, 21.526], [6.21, 10.431, 17.177], [7.753, 4.403, 23.098], [4.189, 10.006, 17.468], [2.504, 0.307, 23.531], [2.519, 9.826, 19.54], [4.22, 7.315, 17.842], [3.782, 4.919, 18.819], [2.506, 6.993, 22.007], [9.501, 3.111, 23.473], [9.455, 1.849, 19.879], [9.353, 4.368, 19.605], [4.479, 3.131, 19.427], [0.8, 8.664, 19.374], [9.507, 8.363, 23.483], [7.782, 8.438, 19.316], [9.459, 6.091, 16.112], [9.488, 9.703, 19.343], [7.755, 5.878, 21.715], [9.503, 1.742, 22.002], [7.209, 3.522, 14.743], [9.506, 6.994, 22.008], [2.506, 5.552, 23.528], [2.428, 7.252, 19.786], [7.549, 6.843, 17.904], [7.628, 1.513, 17.663], [2.503, 2.298, 19.721], [2.505, 3.112, 23.466], [0.75, 3.151, 21.516], [9.505, 0.306, 23.535], [2.504, 1.74, 21.996], [7.754, 3.151, 21.513], [2.358, 6.363, 15.985], [9.504, 5.552, 23.528], [0.756, 5.876, 21.714], [10.124, 0.194, 15.568], [0.754, 8.402, 21.526], [9.6, 0.363, 17.59], [0.754, 9.658, 23.109], [6.005, 6.994, 22.006], [6.003, 3.109, 23.467], [4.239, 8.746, 19.294], [6.238, 4.344, 19.384], [0.914, 4.711, 18.179], [4.256, 5.876, 21.709], [2.504, 8.364, 23.48], [7.534, 7.648, 15.629], [6.251, 4.779, 13.273], [4.57, 2.272, 17.678], [0.61, 7.25, 17.863], [8.325, 2.759, 10.274], [3.599, 6.444, 12.771], [0.199, 2.704, 14.909], [3.873, 6.921, 14.72], [5.979, 6.527, 14.513], [0.848, 8.156, 15.757], [4.118, 10.358, 14.927], [8.585, 4.827, 12.853], [5.756, 1.24, 15.668], [9.45, 7.155, 19.806], [5.9, 9.091, 15.679], [9.247, 4.182, 15.084], [2.535, 0.893, 17.82], [0.806, 0.803, 13.181], [2.198, 0.934, 15.499], [10.334, 9.167, 12.228]]}, "structure_after_r2SCAN": {"cell_angstrom": [10.5, 10.5, 29.0], "elements": "Si O O O O O Si Si Si O O Si O O O O Si O Si O O Si Si O O O Si O O Si O O Si Si O Si O Si O O Si Si Si O O O O O Si O O O O O O O O O Si O O O Si O Si O Si O O O Si O Hf Hf Hf O O O O O O O O O O O O Hf Hf Hf O O Hf Hf Hf O Hf Hf O Hf Hf O O O O O Hf O O O Hf Hf O Hf O O O Hf O Hf O O O O O O O O Hf O O O O O O Hf Hf Hf O Hf O O O O Y Y O O Sc O O Sc O Y Y O O O O Y Y O O O", "tags": "11100010111010010101100000010100011110001100100101010010101101101001010122221122211221111112112221212121112211112111221221111222221221212221112211111111111111111111", "positions_angstrom": [[9.355, 5.249, 11.643], [8.952, 5.055, 10.06], [4.482, 0.16, 10.169], [1.648, 9.165, 5.843], [3.771, 7.743, 5.465], [7.476, 1.032, 6.106], [3.475, 2.448, 12.606], [8.667, 5.42, 8.52], [0.502, 0.864, 14.628], [3.47, 0.777, 12.722], [4.34, 4.914, 10.632], [5.131, 8.196, 6.252], [0.302, 1.307, 17.497], [7.151, 5.95, 8.4], [3.136, 3.356, 7.409], [5.856, 6.919, 11.467], [9.757, 3.975, 6.497], [5.869, 9.001, 18.831], [4.71, 3.02, 7.381], [4.526, 2.498, 11.368], [1.799, 4.18, 9.684], [0.182, 9.459, 6.459], [2.316, 7.725, 6.162], [6.136, 0.165, 8.129], [9.752, 8.157, 6.122], [8.655, 4.036, 7.686], [6.038, 0.501, 6.569], [2.206, 9.644, 11.272], [9.465, 2.635, 5.692], [1.03, 3.716, 11.074], [4.958, 1.707, 6.443], [1.26, 6.576, 5.742], [10.224, 6.617, 6.307], [3.717, 10.185, 11.496], [4.14, 3.179, 13.835], [5.157, 3.549, 10.346], [9.389, 7.97, 14.264], [5.891, 5.716, 7.411], [1.317, 1.88, 8.71], [0.708, 3.971, 7.214], [6.093, 0.124, 9.731], [4.294, 6.383, 11.322], [0.189, 0.71, 8.869], [9.818, 6.382, 7.878], [7.476, 8.732, 12.682], [0.458, 9.828, 8.035], [9.933, 0.17, 5.744], [7.087, 1.191, 10.403], [9.016, 1.282, 6.46], [2.04, 2.939, 12.058], [6.062, 6.858, 6.237], [0.009, 0.291, 10.398], [9.345, 1.273, 8.08], [4.539, 5.926, 8.302], [3.616, 7.397, 10.193], [2.402, 7.455, 7.772], [8.775, 6.659, 12.072], [9.585, 5.311, 5.569], [0.656, 10.035, 11.678], [0.466, 5.097, 11.782], [4.741, 8.423, 7.823], [4.802, 9.193, 12.294], [9.01, 8.113, 12.72], [5.104, 2.772, 8.925], [6.208, 8.479, 11.689], [5.697, 9.625, 5.746], [1.774, 3.389, 8.279], [10.223, 2.839, 10.738], [5.662, 4.224, 6.811], [6.624, 3.881, 10.9], [3.788, 7.325, 8.579], [6.542, 9.145, 10.264], [4.037, 3.721, 22.686], [7.537, 8.974, 22.704], [5.787, 1.057, 21.589], [7.537, -0.058, 21.312], [5.388, 4.198, 16.18], [7.77, 8.865, 16.981], [5.788, 7.679, 23.073], [4.038, 2.468, 21.101], [7.54, 7.723, 21.118], [0.53, 9.126, 17.166], [2.67, 8.188, 14.586], [5.785, 4.868, 23.118], [5.784, -0.377, 23.125], [8.052, 3.419, 16.949], [5.873, 1.281, 19.552], [6.198, 2.396, 16.042], [2.228, 5.46, 17.597], [5.509, 5.265, 17.836], [5.733, 6.577, 19.496], [4.037, -0.059, 21.304], [9.296, 5.179, 17.758], [0.34, 2.547, 19.017], [4.036, 8.975, 22.701], [0.536, -0.058, 21.304], [0.537, 3.723, 22.691], [7.595, 2.385, 18.949], [4.039, 7.721, 21.117], [5.905, 9.867, 16.896], [7.535, 3.721, 22.689], [3.934, 9.382, 17.194], [2.287, -0.375, 23.122], [2.255, 9.149, 19.186], [4.075, 6.686, 17.371], [3.63, 4.259, 18.357], [2.288, 6.311, 21.598], [9.283, 2.429, 23.064], [9.237, 1.193, 19.421], [9.15, 3.757, 19.235], [4.279, 2.475, 19.016], [0.539, 8.029, 18.998], [9.29, 7.682, 23.074], [7.55, 7.829, 18.962], [9.319, 5.621, 15.699], [9.248, 9.057, 19.046], [7.537, 5.197, 21.306], [9.286, 1.06, 21.593], [7.088, 2.862, 14.34], [9.288, 6.312, 21.599], [2.289, 4.87, 23.119], [2.278, 6.59, 19.377], [7.382, 6.265, 17.512], [7.366, 0.986, 17.325], [2.308, 1.673, 19.326], [2.288, 2.43, 23.056], [0.532, 2.469, 21.107], [9.288, -0.376, 23.126], [2.287, 1.058, 21.587], [7.536, 2.469, 21.104], [2.27, 5.843, 15.66], [9.287, 4.87, 23.119], [0.538, 5.194, 21.305], [9.729, 0.142, 15.368], [0.537, 7.72, 21.117], [9.33, -0.116, 17.355], [0.537, 8.976, 22.7], [5.788, 6.312, 21.597], [5.786, 2.427, 23.058], [3.999, 8.071, 18.923], [6.035, 3.703, 18.945], [0.712, 4.105, 17.792], [4.038, 5.194, 21.3], [2.287, 7.682, 23.071], [7.49, 7.237, 15.375], [5.931, 4.33, 13.238], [4.437, 1.555, 17.287], [0.445, 6.624, 17.512], [8.254, 2.709, 10.87], [3.749, 6.214, 12.796], [0.268, 2.443, 14.569], [3.983, 6.704, 14.83], [6.048, 6.06, 14.382], [0.762, 7.525, 15.455], [3.862, 9.952, 14.611], [8.592, 4.126, 12.542], [5.641, 0.591, 15.266], [9.24, 6.506, 19.408], [5.529, 8.438, 15.423], [9.091, 3.637, 14.812], [2.262, 0.225, 17.526], [0.575, 0.343, 13.044], [1.954, 0.437, 15.28], [10.196, 8.742, 11.838]]}, "run_times": ["melt and quench of 2 cells with the learned potential PET-MAD, 64 runs (164 atoms): 2,374 to 6,176 s each on 4 vCPUs (AMD EPYC, Intel Xeon).", "r²SCAN relaxation, 128 runs (164 atoms): 116 to 1,543 s each on 16 vCPUs (AMD EPYC, Intel Xeon).", "HSE06 single point, 4 runs (164 atoms): 417 to 856 s each on 16 vCPUs (AMD EPYC, Intel Xeon)."]}